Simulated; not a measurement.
{"formula": "Ba3ZnSb2O9", "space_group": "P6_3/mmc", "property": "phonon spectrum", "method": {"name": "harmonic phonons by finite displacements in r²SCAN", "program": "The DFT code for the forces and phonopy 4.13 for the interpolation, with our own scripts for the force constants and sums", "known_error": "In our tests of r²SCAN on insulators without moments, the highest optical frequency at Γ, without any longitudinal shift, was typically 1.3% from the measured one (91 crystals) and the entropy at 298 K 1.2% (62), with nine in ten within about 6 and 4%, but one soft polar mode was 30% too low."}, "notes": ["The force constants are from frozen waves at 4 distinct wavevectors, on a superlattice that is at least 11 Å across.", "The LO–TO splitting is from Born charges and ε∞ found by perturbation theory with r²SCAN.", "The sums over the modes are given whether or not the crystal survives to each temperature, and leave out anharmonicity and thermal expansion.", "An instability between the calculated wavevectors could be missed, as could a weak one to a uniform strain.", "The Debye temperature is that of a Debye spectrum with the same mean frequency, and can lie far from the usual one, which rests on the sound waves.", "The dispersion's lines are in the reciprocal axes of the conventional cell, and run from Γ up to the wave that doubles the primitive cell. A point with * is interpolated, which is least sure for the lowest branches, and can make a real mode imaginary. At ζ = 0 the longitudinal modes have their shift for that direction.", "The values leave out spin–orbit coupling.", "The remaining notes are on the crystal's structure and ground state.", "The gap in r²SCAN is typically 20 to 30% too narrow, by our tests."], "values": {"has_imaginary_modes": false, "highest_frequency_cm-1": 754, "optical_frequencies_at_gamma_cm-1": [40, 40, 46, 46, 53, 53, 59, 81, 89, 91, 95, 96, 97, 103, 103, 104, 104, 108, 108, 114, 114, 117, 117, 120, 120, 120, 128, 143, 164, 164, 164, 172, 172, 173, 173, 173, 185, 190, 190, 203, 203, 228, 228, 230, 237, 268, 268, 278, 278, 281, 287, 292, 307, 307, 314, 314, 361, 385, 385, 385, 386, 386, 399, 414, 414, 417, 417, 487, 487, 489, 489, 505, 582, 608, 608, 610, 610, 612, 612, 651, 651, 652, 652, 698, 732, 749, 754], "frequencies_at_zone_boundary_cm-1": {"A": [27, 27, 27, 27, 51, 51, 51, 51, 64, 64, 82, 82, 86, 86, 93, 93, 103, 103, 103, 103, 108, 108, 108, 108, 120, 120, 120, 120, 128, 128, 159, 159, 172, 172, 172, 172, 175, 175, 175, 175, 194, 194, 219, 219, 219, 219, 234, 234, 273, 273, 273, 273, 287, 287, 311, 311, 311, 311, 369, 369, 386, 386, 386, 386, 395, 395, 416, 416, 416, 416, 488, 488, 488, 488, 582, 582, 609, 609, 609, 609, 612, 612, 652, 652, 652, 652, 729, 729, 752, 752], "M": [60, 68, 69, 70, 76, 76, 77, 77, 83, 83, 87, 87, 92, 92, 97, 103, 103, 113, 114, 116, 116, 119, 125, 134, 136, 143, 146, 149, 152, 154, 161, 162, 169, 169, 177, 181, 192, 192, 200, 203, 222, 228, 229, 230, 232, 242, 254, 254, 262, 262, 267, 268, 272, 282, 288, 303, 318, 326, 332, 344, 368, 370, 391, 394, 416, 422, 447, 448, 448, 453, 477, 484, 485, 498, 538, 541, 597, 598, 608, 610, 653, 654, 658, 661, 674, 697, 698, 719, 747, 754], "L": [68, 68, 69, 69, 74, 74, 78, 78, 83, 83, 87, 87, 91, 91, 102, 102, 104, 104, 107, 107, 124, 124, 133, 133, 143, 143, 149, 149, 156, 156, 163, 163, 165, 165, 172, 172, 183, 183, 215, 215, 224, 224, 227, 227, 238, 238, 254, 254, 257, 257, 266, 266, 289, 289, 297, 297, 303, 303, 355, 355, 362, 362, 393, 393, 419, 419, 448, 448, 450, 450, 484, 484, 487, 487, 540, 540, 598, 598, 609, 609, 654, 654, 659, 659, 682, 682, 713, 713, 751, 751]}, "dispersion_cm-1": {"(ζ, 0, 0)": {"ζ = 0": [0, 0, 0, 40, 40, 46, 46, 53, 53, 59, 81, 89, 91, 95, 96, 97, 103, 104, 104, 106, 108, 108, 114, 114, 117, 117, 120, 120, 128, 142, 143, 164, 164, 164, 172, 172, 173, 173, 185, 190, 190, 203, 203, 225, 229, 229, 230, 237, 268, 268, 278, 281, 287, 292, 300, 307, 307, 314, 314, 361, 385, 385, 385, 386, 399, 414, 414, 417, 417, 434, 487, 487, 489, 505, 505, 582, 608, 608, 610, 610, 612, 612, 651, 652, 652, 698, 716, 732, 749, 754], "ζ = 1/4*": [38, 43, 56, 65, 70, 73, 73, 76, 78, 83, 86, 93, 96, 98, 98, 98, 102, 102, 105, 106, 108, 114, 121, 122, 122, 125, 135, 139, 141, 145, 149, 151, 165, 171, 180, 182, 183, 187, 191, 192, 199, 213, 219, 222, 229, 234, 245, 251, 261, 270, 274, 274, 275, 279, 300, 311, 314, 320, 321, 354, 356, 379, 388, 390, 414, 421, 427, 434, 436, 441, 485, 487, 492, 512, 522, 534, 607, 607, 608, 610, 630, 634, 652, 653, 679, 693, 712, 720, 748, 754], "ζ = 1/2": [60, 68, 69, 70, 76, 76, 77, 77, 83, 83, 87, 87, 92, 92, 97, 103, 103, 113, 114, 116, 116, 119, 125, 134, 136, 143, 146, 149, 152, 154, 161, 162, 169, 169, 177, 181, 192, 192, 200, 203, 222, 228, 229, 230, 232, 242, 254, 254, 262, 262, 267, 268, 272, 282, 288, 303, 318, 326, 332, 344, 368, 370, 391, 394, 416, 422, 447, 448, 448, 453, 477, 484, 485, 498, 538, 541, 597, 598, 608, 610, 653, 654, 658, 661, 674, 697, 698, 719, 747, 754]}, "(ζ, ζ, 0)": {"ζ = 0": [0, 0, 0, 40, 40, 46, 46, 53, 53, 59, 81, 89, 91, 95, 96, 97, 103, 104, 104, 106, 108, 108, 114, 114, 117, 117, 120, 120, 128, 142, 143, 164, 164, 164, 172, 172, 173, 173, 185, 190, 190, 203, 203, 225, 229, 229, 230, 237, 268, 268, 278, 281, 287, 292, 300, 307, 307, 314, 314, 361, 385, 385, 385, 386, 399, 414, 414, 417, 417, 434, 487, 487, 489, 505, 505, 582, 608, 608, 610, 610, 612, 612, 651, 652, 652, 698, 716, 732, 749, 754], "ζ = 1/3*": [67, 67, 73, 77, 77, 80, 80, 81, 81, 81, 89, 89, 99, 99, 101, 102, 111, 111, 117, 117, 124, 132, 137, 137, 145, 146, 146, 149, 149, 155, 156, 156, 159, 159, 174, 174, 202, 202, 207, 207, 220, 227, 235, 235, 235, 235, 252, 252, 261, 272, 272, 272, 272, 273, 299, 310, 319, 319, 333, 333, 363, 363, 406, 406, 421, 427, 443, 445, 450, 450, 482, 482, 482, 484, 542, 542, 595, 595, 631, 631, 633, 633, 657, 659, 691, 691, 711, 711, 746, 752], "ζ = 1/2": [60, 68, 69, 70, 76, 76, 77, 77, 83, 83, 87, 87, 92, 92, 97, 103, 103, 113, 114, 116, 116, 119, 125, 134, 136, 143, 146, 149, 152, 154, 161, 162, 169, 169, 177, 181, 192, 192, 200, 203, 222, 228, 229, 230, 232, 242, 254, 254, 262, 262, 267, 268, 272, 282, 288, 303, 318, 326, 332, 344, 368, 370, 391, 394, 416, 422, 447, 448, 448, 453, 477, 484, 485, 498, 538, 541, 597, 598, 608, 610, 653, 654, 658, 661, 674, 697, 698, 719, 747, 754]}, "(0, 0, ζ)": {"ζ = 0": [0, 0, 0, 40, 40, 46, 46, 53, 53, 59, 81, 89, 91, 95, 97, 103, 103, 104, 104, 108, 108, 114, 114, 117, 117, 120, 120, 120, 125, 128, 143, 164, 164, 164, 172, 172, 173, 173, 173, 190, 190, 203, 203, 212, 229, 229, 230, 237, 268, 268, 278, 278, 281, 292, 307, 307, 314, 314, 361, 382, 385, 385, 385, 386, 386, 399, 414, 414, 417, 417, 487, 487, 489, 489, 582, 582, 608, 608, 610, 610, 612, 612, 651, 651, 652, 652, 727, 732, 749, 754], "ζ = 1/4*": [13, 13, 34, 40, 40, 44, 44, 54, 54, 66, 83, 87, 89, 90, 96, 102, 102, 103, 106, 106, 107, 107, 110, 110, 119, 119, 120, 120, 126, 135, 143, 167, 167, 169, 172, 172, 173, 173, 177, 184, 184, 207, 210, 210, 226, 226, 232, 236, 270, 270, 277, 277, 283, 291, 308, 308, 314, 314, 363, 376, 385, 385, 386, 386, 390, 398, 415, 415, 417, 417, 487, 487, 488, 488, 582, 582, 608, 608, 610, 610, 612, 612, 651, 651, 652, 652, 727, 731, 750, 753], "ζ = 1/2": [27, 27, 27, 27, 51, 51, 51, 51, 64, 64, 82, 82, 86, 86, 93, 93, 103, 103, 103, 103, 108, 108, 108, 108, 120, 120, 120, 120, 128, 128, 159, 159, 172, 172, 172, 172, 175, 175, 175, 175, 194, 194, 219, 219, 219, 219, 234, 234, 273, 273, 273, 273, 287, 287, 311, 311, 311, 311, 369, 369, 386, 386, 386, 386, 395, 395, 416, 416, 416, 416, 488, 488, 488, 488, 582, 582, 609, 609, 609, 609, 612, 612, 652, 652, 652, 652, 729, 729, 752, 752]}}, "density_of_states": {"bin_width_cm-1": 40, "percent_of_modes": [0, 9, 15, 11, 8, 8, 7, 6, 3, 4, 4, 3, 4, 2, 1, 5, 4, 4, 2]}, "mean_frequency_cm-1": 296, "mean_frequency_by_element_cm-1": {"Ba": 97, "Zn": 164, "Sb": 242, "O": 389}, "debye_temperature_of_the_mean_frequency_K": 568, "widest_gap_cm-1": 24, "branch_groups": [{"branches": 70, "range_cm-1": [0, 453], "kinetic_energy_percent": {"O": 51, "Ba": 26, "Sb": 15}}, {"branches": 6, "range_cm-1": [477, 582], "kinetic_energy_percent": {"O": 92}}, {"branches": 12, "range_cm-1": [595, 732], "kinetic_energy_percent": {"O": 93}}, {"branches": 2, "range_cm-1": [746, 754], "kinetic_energy_percent": {"O": 93}}], "zero_point_energy_meV_per_atom": 55.1, "vibrational_free_energy_meV_per_atom": {"50 K": 55, "100 K": 52, "200 K": 39, "298 K": 17, "600 K": -88, "1000 K": -284}, "vibrational_entropy_J_per_K_mol_atoms": {"50 K": 2.4, "100 K": 7.9, "200 K": 17.6, "298 K": 25.1, "600 K": 40.6, "1000 K": 52.9}, "isochoric_heat_capacity_J_per_K_mol_atoms": {"50 K": 5.0, "100 K": 10.8, "200 K": 17.2, "298 K": 20.4, "600 K": 23.5, "1000 K": 24.4}, "isochoric_specific_heat_at_298_K_J_per_g_K": 0.353, "mean_on_site_force_constant_N_per_m": {"Ba": 90, "Zn": 115, "Sb": 612, "O": 178}, "rms_displacement_along_one_axis_at_298_K_Å": {"Ba": 0.088, "Zn": 0.079, "Sb": 0.063, "O": 0.101}, "rms_displacement_along_one_axis_at_0_K_Å": {"Ba": 0.038, "Zn": 0.042, "Sb": 0.03, "O": 0.062}, "rms_displacement_by_axis_at_298_K_Å": {"Ba": {"c": 0.094, "perpendicular to c": 0.084}, "Zn": {"c": 0.078, "perpendicular to c": 0.08}, "Sb": {"c": 0.06, "perpendicular to c": 0.065}, "O": {"c": 0.1, "perpendicular to c": 0.101}}}, "structure": {"cell": {"a": 5.865, "c": 14.493}, "sites": [["Ba", "2b", 0, 0, 0.25], ["Ba", "4f", "1/3", "2/3", 0.088], ["Zn", "2a", 0, 0, 0], ["Sb", "4f", "1/3", "2/3", 0.6516], ["O", "6h", 0.5185, 0.037, 0.25], ["O", "12k", 0.1693, 0.3386, 0.5841]], "relaxed_in": "r²SCAN", "starting_structure": "a measured one from the Crystallography Open Database"}, "ground_state": {"method": "r²SCAN", "program": "dft", "energy_above_hull_meV_per_atom": 0, "magnetic_order": "none"}, "notes_on_the_results": {"notes": ["The optical frequencies at Γ are without the shift of the longitudinal modes, which takes none above the highest.", "The zone's boundary is listed only where a wave doubles the cell. The softest mode there has 48% of its kinetic energy on Ba, 27% on Sb and 17% on O, and moves the atoms mostly perpendicular to c."]}, "run_times": {"this_property": ["r²SCAN single point (30 atoms, 72 k-points): 55 s on 4 vCPUs (AMD EPYC).", "r²SCAN single point, 49 runs: from 24 s (30 atoms, 72 k-points) to 2.6 min (60 atoms, 36 k-points) on 16 vCPUs, summing to 38 min.", "r²SCAN DFPT permittivity and Born charges with their ground state (30 atoms, 32 k-points, further k-points of its own for the field's response): 29 s on 16 vCPUs (AMD EPYC).", "phonopy, phonon spectrum and thermal properties from given force constants (30 atoms): 5 s on 4 vCPUs (AMD EPYC).", "phonopy, phonon density of states from given force constants (30 atoms): 2 s on 4 vCPUs (AMD EPYC).", "phonopy, phonon dispersion from given force constants (30 atoms): 2 s on 4 vCPUs (AMD EPYC).", "Together these used 10 vCPU-hours."]}}